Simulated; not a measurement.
{"material": "amorphous SiO₂/largely crystalline HfO₂ with an oxide layer of 50% Dy and 50% Ra", "family": "dipole layers between amorphous silica and largely crystalline hafnia", "design": {"dopant": "Dy", "codopant": "Ra", "share": 50}, "added_cations_1e14_per_cm2": {"Dy": 3.63, "Ra": 3.63}, "method": "Learned potentials made this structure. NEP89 quenched the two films, and PET-MAD relaxed them, and then, with every mass set to 25 u, melted the middle of the stack at 5000 K, held it at 3200 K for 4.5 ps, cooled it to 1400 K in 9 ps and then to 100 K, and relaxed it. r²SCAN in our DFT code at 500 eV (PAW, Γ point, dipole correction) then relaxed it for up to 12 steps, towards 0.12 eV/Å. Atoms tagged 0 stayed where the potentials put them, and those tagged 2 moved as one body. The undoped stacks' and crystalline oxides' values were calculated beforehand in our DFT code, with the same PAW files. A threshold shift is the vacuum step of a blank, which is the same stack with a layer of HfO₂, less this stack's. The learned potential is poor for open 4f shells, so it melted Y in place of Dy, and only the DFT relaxation tells the two apart. There Dy is trivalent, with its 4f electrons held in the core, so their levels are left out of the gap.", "check_against_measurements": "This method missed its check: for six elements, differences between mean shifts were 0.32 V off, where 0.25 was allowed and predicting no change gives 0.44. That supports a large change's direction, and not its size. The other quantities are unchecked. Measured with Dy alone, in other stacks: about −0.25 V from a 1 nm cap, of which an unknown share reached the interface (Van Elshocht et al., Journal of Vacuum Science and Technology B 27, 209, 2009). No measured shift was compared for Ra.", "limits": "There is no silicon channel, gate metal or fixed charge, and the layer was put at the interface by hand. The potentials have no explicit long-range electrostatics. PET-MAD's energies favour large dipoles more than r²SCAN's do, so it probably exaggerates differences between layers. The slab's free faces can set its gap. The melt's height is fixed by an assumed volume for each oxide, which the added thickness mostly repeats.", "note": "This is one small glass. Its step scatters from glass to glass by 0.6 to 1.2 V, depending on the layer, so only the mean of many is a prediction. A state's shares are as our DFT code divides it among the atoms, and another division would give other shares.", "caution": "Some of these results are doubtful; see the notes after them.", "zero_of_the_shifts": "The blank only adds HfO₂ to HfO₂, which should shift nothing, yet its vacuum step lies 0.26 ± 0.05 V from that of the stack with no layer, for an unknown cause. So the zero of these shifts is unsure by about that much, and those from the blank were mostly more negative than the measured ones.", "threshold_shift_of_all_cells_V": {"mean": -0.805, "standard_error": 0.084, "cells": 126, "mean_from_the_stack_with_no_layer": -0.534}, "r2SCAN": {"vacuum_step_hafnia_less_silica_eV": -2.27, "slab_gap_eV": 3.735, "highest_filled_state_shares": {"O": 0.96, "Si": 0.03, "Hf": 0.0, "Dy": 0.01, "Ra": 0.0}, "lowest_empty_state_shares": {"O": 0.42, "Si": 0.0, "Hf": 0.56, "Dy": 0.0, "Ra": 0.02}, "threshold_shift_V": 0.699, "largest_force_left_eV_per_angstrom": 0.088, "dopants": {"Dy": {"effective_coordination_number": 4.44, "oxygen_bond_angstrom": 2.206, "share_of_its_oxygens_on_Si": 0.63, "share_of_its_oxygens_on_Hf": 0.53}, "Ra": {"effective_coordination_number": 7.37, "oxygen_bond_angstrom": 2.905, "share_of_its_oxygens_on_Si": 0.2, "share_of_its_oxygens_on_Hf": 0.9}}, "Si_O_Si_bridges": 41, "oxygens_on_one_Si": 14, "O_O_bonds": 0}, "structure_from_the_learned_potentials": {"cell_angstrom": [10.5, 10.5, 30.0], "elements": "O Si Si O O Si Si O O Si O O O O O O Si Si O O O O O Si O O O O O Si O O Si Si Si O O O O O Si O Si O O Si O Si O O O O O O Si Si Si O Si O Si O O O O O Si Si Si O O O O O O O Hf O O Hf Hf O Hf O Hf O O Hf O O O Hf O O Hf O Hf O O Hf O O O O Hf O O O Hf Hf O O O Hf O Hf O Hf O O O Hf O Hf O Hf O O O Hf O O Hf O O Hf O Hf O O O Hf O O Dy Dy Ra O O Dy O O O O O O O Dy O Ra Ra Ra", "tags": "011101101001001000001100111100000101100011010011010001100011010011011000122121121211212112122221111211222212211222212111211221121211122122112122111111111111111111", "positions_angstrom": [[3.617, 1.126, 7.578], [2.274, 8.935, 11.755], [8.558, 3.9, 12.206], [7.648, 0.75, 10.146], [2.63, 7.328, 5.752], [5.407, 6.8, 12.318], [2.952, 2.78, 11.536], [6.095, 4.151, 5.989], [6.745, 7.488, 13.044], [1.507, 3.139, 6.374], [9.418, 0.23, 6.206], [2.16, 8.392, 10.233], [2.141, 4.634, 6.136], [0.182, 6.115, 6.198], [5.972, 2.739, 10.35], [10.441, 2.784, 6.042], [6.279, 2.517, 6.179], [1.749, 6.162, 6.528], [7.219, 9.412, 7.057], [8.988, 1.961, 8.129], [4.108, 2.129, 12.499], [9.313, 7.347, 13.708], [2.459, 2.173, 5.478], [8.832, 9.543, 7.158], [4.601, 5.908, 13.341], [4.479, 0.351, 14.392], [0.515, 5.816, 11.0], [0.913, 9.791, 12.145], [9.32, 8.074, 6.762], [2.61, 7.685, 8.847], [4.846, 8.746, 6.519], [6.202, 2.205, 7.778], [6.778, 5.261, 6.979], [8.178, 6.755, 12.713], [9.443, 6.507, 7.134], [10.152, 1.336, 10.414], [7.722, 2.482, 12.205], [1.699, 2.822, 7.969], [9.465, 6.393, 8.765], [7.808, 2.2, 5.727], [2.693, 4.351, 16.438], [5.968, 6.153, 10.88], [3.26, 8.761, 6.295], [8.665, 6.969, 11.199], [5.09, 1.649, 5.462], [9.194, 1.832, 6.504], [2.841, 1.856, 10.167], [4.457, 0.574, 12.787], [9.324, 9.931, 8.657], [8.832, 4.443, 10.697], [3.969, 6.852, 9.161], [2.619, 8.9, 7.773], [6.53, 4.688, 8.479], [3.409, 10.062, 12.089], [6.772, 1.604, 11.178], [3.077, 2.262, 8.606], [6.088, 8.315, 7.425], [6.265, 6.781, 6.934], [9.572, 5.895, 10.324], [1.63, 5.121, 15.465], [3.602, 1.123, 5.948], [3.191, 4.35, 11.34], [8.343, 5.433, 6.635], [1.749, 6.509, 8.135], [5.96, 0.511, 12.096], [9.801, 3.522, 13.145], [5.746, 3.326, 8.856], [9.075, 0.89, 9.35], [5.203, 7.338, 10.038], [5.972, 8.356, 9.057], [3.092, 10.142, 5.445], [4.138, 3.494, 8.706], [2.484, 2.751, 16.217], [0.325, 7.973, 22.532], [0.374, 9.725, 24.486], [1.627, 6.252, 20.75], [1.74, 9.723, 23.012], [1.985, 7.702, 12.828], [7.038, 2.748, 20.953], [6.989, 2.716, 23.03], [0.433, 8.01, 20.258], [5.578, 0.971, 22.542], [0.942, 9.667, 16.908], [0.976, 8.141, 15.597], [9.58, 4.467, 24.122], [5.136, 2.793, 19.317], [8.433, 9.72, 24.552], [6.521, 2.618, 17.645], [2.084, 4.75, 18.008], [8.1, 4.466, 22.743], [6.955, 4.621, 18.6], [6.989, 6.217, 23.03], [3.176, 9.721, 24.546], [8.434, 6.22, 24.552], [1.74, 2.722, 23.009], [9.351, 9.32, 19.963], [7.8, 7.95, 20.317], [1.682, 9.626, 20.816], [0.182, 1.318, 19.382], [6.992, 9.718, 23.025], [9.419, 6.733, 19.964], [6.729, 9.654, 20.918], [5.619, 2.716, 24.502], [5.573, 4.466, 22.544], [1.739, 6.223, 23.011], [2.855, 7.973, 22.728], [9.458, 5.033, 17.354], [8.103, 7.968, 22.738], [9.579, 7.969, 24.122], [5.96, 4.427, 20.308], [9.584, 10.284, 14.009], [5.574, 7.962, 22.543], [8.433, 2.716, 24.555], [9.581, 0.97, 24.12], [5.62, 6.215, 24.502], [0.283, 8.729, 13.795], [0.323, 4.472, 22.53], [3.436, 1.034, 16.035], [6.797, 6.538, 15.859], [4.042, 0.339, 20.123], [0.376, 2.722, 24.487], [5.827, 1.059, 20.389], [1.735, 0.09, 15.367], [4.322, 4.47, 24.124], [5.618, 9.719, 24.493], [2.528, 4.657, 19.962], [6.925, 6.182, 20.951], [2.857, 0.971, 22.726], [6.907, 0.65, 18.768], [4.322, 7.969, 24.124], [6.829, 7.699, 18.668], [7.041, 3.367, 15.886], [2.09, 0.863, 19.865], [2.853, 4.475, 22.728], [0.375, 6.22, 24.488], [8.98, 0.524, 18.772], [0.328, 0.976, 22.53], [4.323, 0.969, 24.122], [8.519, 2.371, 18.069], [2.427, 0.268, 17.897], [8.106, 0.969, 22.735], [7.842, 6.306, 17.465], [3.176, 2.722, 24.538], [3.176, 6.223, 24.543], [5.844, 4.919, 14.912], [10.482, 1.331, 12.428], [9.814, 2.946, 15.77], [5.193, 1.346, 16.835], [4.258, 5.437, 20.054], [1.82, 5.31, 12.57], [1.635, 2.705, 12.483], [4.633, 7.981, 11.466], [4.237, 4.712, 16.321], [9.635, 10.479, 17.018], [2.097, 2.817, 20.672], [9.151, 7.683, 16.971], [1.235, 8.12, 18.405], [0.503, 6.471, 16.944], [7.776, 5.152, 13.022], [4.319, 8.212, 20.028], [7.414, 9.326, 15.365], [9.503, 3.917, 20.077]]}, "structure_after_r2SCAN": {"cell_angstrom": [10.5, 10.5, 30.0], "elements": "O Si Si O O Si Si O O Si O O O O O O Si Si O O O O O Si O O O O O Si O O Si Si Si O O O O O Si O Si O O Si O Si O O O O O O Si Si Si O Si O Si O O O O O Si Si Si O O O O O O O Hf O O Hf Hf O Hf O Hf O O Hf O O O Hf O O Hf O Hf O O Hf O O O O Hf O O O Hf Hf O O O Hf O Hf O Hf O O O Hf O Hf O Hf O O O Hf O O Hf O O Hf O Hf O O O Hf O O Dy Dy Ra O O Dy O O O O O O O Dy O Ra Ra Ra", "tags": "011101101001001000001100111100000101100011010011010001100011010011011000122121121211212112122221111211222212211222212111211221121211122122112122111111111111111111", "positions_angstrom": [[3.617, 1.126, 7.578], [2.396, 9.002, 11.701], [8.639, 3.988, 12.198], [7.809, 0.819, 10.257], [2.63, 7.328, 5.752], [5.49, 6.854, 12.285], [3.063, 2.845, 11.534], [6.095, 4.151, 5.989], [6.828, 7.592, 12.954], [1.507, 3.139, 6.374], [9.418, 0.23, 6.206], [2.187, 8.432, 10.206], [2.141, 4.634, 6.136], [0.182, 6.115, 6.198], [5.992, 2.72, 10.335], [10.441, 2.784, 6.042], [6.279, 2.517, 6.179], [1.749, 6.162, 6.528], [7.219, 9.412, 7.057], [8.988, 1.961, 8.129], [4.184, 2.159, 12.521], [9.387, 7.525, 13.643], [2.459, 2.173, 5.478], [8.832, 9.543, 7.158], [4.709, 5.973, 13.33], [4.526, 0.276, 14.346], [0.604, 5.869, 10.991], [1.067, 9.913, 12.074], [9.32, 8.074, 6.762], [2.61, 7.685, 8.847], [4.846, 8.746, 6.519], [6.202, 2.205, 7.778], [6.778, 5.261, 6.979], [8.281, 6.876, 12.666], [9.443, 6.507, 7.134], [10.336, 1.353, 10.297], [7.71, 2.641, 12.225], [1.699, 2.822, 7.969], [9.465, 6.393, 8.765], [7.808, 2.2, 5.727], [2.907, 4.42, 16.225], [6.028, 6.179, 10.856], [3.26, 8.761, 6.295], [8.76, 7.046, 11.152], [5.09, 1.649, 5.462], [9.194, 1.832, 6.504], [2.892, 1.895, 10.185], [4.554, 0.602, 12.758], [9.324, 9.931, 8.657], [8.908, 4.5, 10.684], [3.969, 6.852, 9.161], [2.619, 8.9, 7.773], [6.53, 4.688, 8.479], [3.552, 10.117, 11.971], [6.857, 1.674, 11.209], [3.077, 2.262, 8.606], [6.088, 8.315, 7.425], [6.265, 6.781, 6.934], [9.66, 5.937, 10.314], [1.922, 5.247, 15.214], [3.602, 1.123, 5.948], [3.346, 4.408, 11.345], [8.343, 5.433, 6.635], [1.749, 6.509, 8.135], [6.078, 0.568, 12.136], [9.89, 3.57, 13.086], [5.746, 3.326, 8.856], [9.164, 0.901, 9.344], [5.214, 7.328, 10.02], [5.972, 8.356, 9.057], [3.092, 10.142, 5.445], [4.138, 3.494, 8.706], [2.532, 2.848, 16.05], [0.515, 8.095, 22.25], [0.564, 9.846, 24.205], [1.803, 6.337, 20.476], [1.93, 9.845, 22.73], [2.084, 7.794, 12.778], [7.216, 2.866, 20.673], [7.178, 2.838, 22.749], [0.592, 8.105, 20.002], [5.767, 1.093, 22.26], [0.942, 9.735, 16.75], [1.171, 8.256, 15.436], [9.77, 4.589, 23.841], [5.179, 2.976, 19.187], [8.622, 9.842, 24.27], [6.637, 2.784, 17.413], [2.318, 4.883, 17.785], [8.29, 4.588, 22.462], [7.061, 4.76, 18.303], [7.178, 6.339, 22.748], [3.365, 9.843, 24.264], [8.624, 6.342, 24.27], [1.929, 2.844, 22.727], [9.533, 9.439, 19.728], [7.958, 8.096, 20.048], [1.834, 9.738, 20.561], [0.335, 1.39, 19.08], [7.182, 9.84, 22.744], [9.565, 6.86, 19.642], [6.931, 9.822, 20.641], [5.808, 2.838, 24.221], [5.763, 4.588, 22.262], [1.928, 6.345, 22.73], [3.044, 8.095, 22.446], [9.687, 5.14, 17.142], [8.293, 8.09, 22.457], [9.768, 8.091, 23.84], [6.14, 4.576, 20.052], [9.66, 10.425, 13.848], [5.764, 8.084, 22.262], [8.623, 2.838, 24.274], [9.771, 1.092, 23.839], [5.809, 6.337, 24.221], [0.385, 8.89, 13.693], [0.513, 4.594, 22.249], [3.453, 1.101, 15.916], [7.044, 6.577, 15.677], [4.173, 0.444, 19.854], [0.566, 2.844, 24.206], [5.931, 1.197, 20.111], [1.635, 0.262, 15.218], [4.512, 4.592, 23.842], [5.808, 9.841, 24.211], [2.765, 4.754, 19.733], [7.131, 6.306, 20.684], [3.047, 1.092, 22.444], [6.966, 0.808, 18.464], [4.512, 8.091, 23.842], [7.025, 7.865, 18.392], [7.213, 3.318, 15.638], [2.218, 0.97, 19.629], [3.043, 4.597, 22.446], [0.564, 6.342, 24.207], [9.046, 0.666, 18.576], [0.518, 1.098, 22.248], [4.513, 1.091, 23.841], [8.631, 2.521, 17.92], [2.531, 0.29, 17.674], [8.295, 1.091, 22.454], [8.118, 6.445, 17.264], [3.366, 2.844, 24.257], [3.366, 6.345, 24.262], [6.087, 4.954, 14.749], [10.604, 1.432, 12.324], [10.068, 2.868, 15.655], [5.142, 1.605, 16.705], [4.451, 5.615, 19.852], [1.969, 5.4, 12.565], [1.741, 2.815, 12.469], [4.646, 7.984, 11.442], [4.476, 4.667, 16.162], [9.627, 10.589, 16.835], [2.241, 2.927, 20.429], [9.437, 7.816, 16.778], [1.442, 8.182, 18.199], [0.763, 6.531, 16.721], [7.903, 5.276, 12.998], [4.397, 8.301, 19.68], [7.462, 9.427, 15.113], [9.703, 4.094, 19.78]]}, "notes_on_the_results": {"known_limit": "Where our DFT code holds a lanthanide's 4f shell in the core, it uses pslibrary's PAW files with an added f projector. That projector was set by agreement with VASP, so a repeat in VASP isn't wholly independent. "}, "run_times": ["melt and quench of 2 cells with the learned potential PET-MAD, 64 runs (162 atoms): 3,016 to 5,166 s each on 4 vCPUs (AMD EPYC, Intel Xeon).", "r²SCAN relaxation in our DFT code, 126 runs (162 atoms): 286 to 3,027 s each on 16 vCPUs (AMD EPYC, Intel Xeon).", "HSE06 single point in our DFT code, 4 runs (162 atoms): 567 to 840 s each on 16 vCPUs (AMD EPYC)."]}